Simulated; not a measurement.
{"defect": "interstitial H", "place": "0.2 Å into the amorphous Al₂O₃ from interface 1, the upper (001) face of Si under Al₂O₃", "stack": "Al₂O₃ on Si(001)", "series": ["interstitial H in a stack of Al₂O₃ on Si(001), by its depth at interface 1, the upper (001) face of Si under Al₂O₃"], "model": "The clean cell has 255 atoms and is 10.9 × 10.9 Å in the plane. It repeats 17 Å of Si and 15 Å of amorphous Al₂O₃, with no vacuum. The cell is a periodic stack of 17 Å of Si(001), at its own r²SCAN lattice in the plane, and 15 Å of amorphous Al₂O₃, of about 3.2 g/cm³. The channel's two faces have 24 Si–O and 4 Si–H bonds, and 2 Si–Si between their own atoms. The film has just enough oxygen to close every shell. The learned potentials NEP89 and PET-MAD melted the film and cooled it over about 110 ps, with restraints that kept the faces' chosen bonds, the layers and a small dipole, and kept it from crystallising. It was chosen from several such quenches for a clean gap and a weak field in the channel, in r²SCAN. r²SCAN made and undid 12 defects in it, to let it settle, and relaxed its atoms and its period. A real interface has many local structures, and this is only one model. The disorder of so small a cell leaves a built-in field of about 0.7 V/nm in the film, in HSE06, which shifts its levels with depth.", "method": "Plane-wave PAW DFT in our DFT code, with waves that fade out about a cutoff of 510 eV and end at 561, the one k-point (¼, ¼, ¼) and 0.01 eV of Gaussian smearing. The meta-GGA r²SCAN and the screened hybrid HSE06 each relaxed all the atoms, at a fixed lattice. The learned potential PET-MAD, which knows no charge, relaxed 70 starts near this site and proposed 23 forms. Rough neutral single points, and then the relaxed states' orbitals, suggested which charges could be stable with the Fermi level between about -1.6 and 2.7 eV on HSE06's scale below. No charge past ±4 was tried, nor past ±2 in a cell that differs from the clean one only by an O atom or an added H. r²SCAN relaxed the likeliest forms, and some that were built by rule, with the charge +1, 0 or −1. In each charge that it held, it also relaxed any new form among the lowest two that another learned potential found from those forms and 32 or more distortions. That search had two rounds, whose starts and forms are counted together, repeats included. The second had more and other distortions, and handed up to twice as many forms to r²SCAN. HSE06 relaxed the lowest of them and further starts, with the charge +1, 0 or −1. Each charge's lowest state was then solved again, in every functional, with a free spin and a search for lower electronic states. A charge counts only if it stays at the defect. Its periodic images are removed by this study's own solution of Komsa and Pasquarello's model, with a Gaussian charge and a fitted dipole between layers of calculated permittivity, lined up at the far atoms. As a check, HSE06 relaxed each state again in a cell of twice the area, without that search. A layer's band edges are calculated apart, in the same functional on a k-mesh, and lined up by the potential at its inner atoms. They are the bulk material's, and lack a thin layer's confinement, though a monolayer's are those of the lone sheet. A crystal's have r²SCAN's shift from spin–orbit coupling, which nothing else has, and a glass's lie in the tails of its bands. No energy has vibrations or temperature.", "known_errors": "Against 10 measured levels of dangling bonds at Si and SiC under SiO₂, HSE06 was 0.58 eV off on average (28% of the gap). That failed our check, as it did no better between like cases than predicting no change. On Si its +1/0 levels were on average 0.31 eV too low (28%), and its 0/−1 levels 0.13 eV too high (12%). On SiC those of a C adatom over a second-layer C, which may not be the measured centre, were 2.01 eV too high (62%). Against 46 measured levels of main-group defects in bulk crystals, placed in the middle of such stacks' channels, HSE06 gave a value for 43, and was 0.13 eV off on average (7% of the gap). That missed our marks, but beat predicting no change between like cases. Against 24 measured levels of transition metals placed likewise, HSE06 was 0.18 eV off on average (13% of the gap). That passed our check. Against 9 measured levels in insulators, which are less surely assigned, HSE06 gave a value for 7, and was 0.54 eV off on average (8% of the insulator's calculated gap), mostly too low. That missed our marks, but beat predicting no change between like cases. Against 36 measured valence offsets at insulators, HSE06 was 0.73 eV off on average (36% of their size), mostly too low. That missed our marks, but beat predicting no change between like cases. HSE06's isotropic hyperfine couplings were a median of 22% from 9 measured ones. That missed our marks, but beat predicting no change between like cases. This stack's HSE06 barrier for holes from Si into amorphous Al₂O₃, as a mean over its interfaces, is 0.44 eV (14%) under the median of 4 laboratories' measurements, which span 0.8 eV. This stack's HSE06 barrier for electrons from the valence edge of Si into amorphous Al₂O₃, as a mean over its interfaces, is 0.74 eV (22%) under the median of 2 laboratories' measurements. A 4×4 k-mesh moved r²SCAN's formation energies of seven defects by up to 0.03 eV (about 1%) in a stack on Si that is 12 Å wide, and a Si vacancy's by 0.18 eV (about 5%) in one of 11 Å. The search for forms had one round unless the method says two, and it can miss a lower one, above all in a glass. After one round, a harder search put some charge over 0.1 eV lower in r²SCAN in 18 of 70 random defects, by 0.55 eV on average (19% of those formation energies) and up to 1.3. After two, a third round did so in 8 of 50 others, by 0.47 eV on average (23% of those formation energies) and up to 1.0. A state with fewer than two unpaired electrons had our DFT code's light search for lower electronic states, and its standard one lowered none of 180 such states. In 139 defects, VASP's r²SCAN levels on the same structures differed by 0.02 eV on average (0.8% of the first layer's HSE06 gap).", "notes": ["In HSE06's charge +1 the stack has rebonded well beyond the defect, and an atom over 5 Å away has moved by over 1 Å. Its energy and levels include that rearrangement.", "In HSE06's charge 0 the defect's rebonding has left Si98 short of a bond, about 5 Å away and 0.5 Å into the Si from interface 1, the upper (001) face of Si under Al₂O₃. In charge 0 an unpaired electron is centred there. A carrier on such an atom counts as staying at the defect, but the place given and the model of the images don't follow it there. ", "In HSE06's charge +1 the atoms that have moved or rebonded reach nearly or right across the cell, so that form may need its own periodic images. A cell of twice the area gave no check of it.", "The defect may have further levels in its own layer's wider gap, since a charge whose orbital lies in the bands of Si can't be kept on it here.", "In charge +1 it lies 1.5 Å into the amorphous Al₂O₃ from interface 1, the upper (001) face of Si under Al₂O₃."], "conventions": "Edges, levels and orbitals count from each functional's own valence edge of Si, where that layer comes nearest to the defect. A formation energy has the Fermi level there, and exchanges atoms with H₂ molecules. Atoms keep their numbers in the clean stack. The near atoms' places count from the defect's centre, with z across the layers. Each is at its periodic image nearest that, so a bond may cross the cell's edge. An IAO charge is an atom's charge in our DFT code's intrinsic atomic orbitals. A distortion includes any shift of whole layers against each other, which so small a cell can exaggerate.", "band_edges_eV": {"HSE06": {"Si": {"valence": 0.0, "conduction": 1.13}, "amorphous Al₂O₃": {"valence": -2.2, "conduction": 3.24}}, "HISS": {"Si": {"valence": 0.0, "conduction": 1.41}, "amorphous Al₂O₃": {"valence": -2.63, "conduction": 3.87}}, "TASK": {"Si": {"valence": 0.0, "conduction": 1.0}, "amorphous Al₂O₃": {"valence": -1.86, "conduction": 4.25}}, "r²SCAN": {"Si": {"valence": 0.0, "conduction": 0.76}, "amorphous Al₂O₃": {"valence": -1.61, "conduction": 2.77}}, "G₀W₀ from HSE06, in the bulk crystal, on HSE06's scale, with no like correction to the defect's levels": {"known_error": "G₀W₀'s edges aren't shown to be better than the hybrids'. It has no vertex terms or vibrations, its gap of Si is 1.41 eV, or 26% over the 1.12 measured at room temperature, and a start from r²SCAN made seven crystals' gaps 6 to 15% narrower.", "Si": {"valence": -0.55, "conduction": 0.86}}}, "lowest held charges as the Fermi level rises through the gap of Si": {"HSE06": ["+1", "−1"], "HISS": ["+1", "−1"], "TASK": ["+1", "−1"], "r²SCAN": ["+1", "−1"]}, "charge_transition_levels": [{"charges": "+1/0", "eV": {"HSE06": 1.04, "HISS": 1.15, "TASK": 0.46}, "against Si": {"in the gap": ["HSE06", "HISS", "TASK", "r²SCAN"]}, "in_HSE06": {"both_charges_can_be_the_lowest": false, "mass_weighted_distortion_angstrom_root_u": 23.0, "note": "The two charges differ in their bonds, so the distortion and any relaxation energy include that rebonding, which may have a barrier.", "from the edges of Si, eV": {"over_valence": 1.04, "under_conduction": 0.08}, "from the edges of amorphous Al₂O₃, eV": {"over_valence": 3.25, "under_conduction": 2.19}}}, {"charges": "+1/−1", "eV": {"HSE06": 0.73, "HISS": 0.96, "TASK": 0.36, "r²SCAN": 0.36}, "against Si": {"in the gap": ["HSE06", "HISS", "TASK", "r²SCAN"]}, "in_HSE06": {"both_charges_can_be_the_lowest": true, "mass_weighted_distortion_angstrom_root_u": 22.7, "note": "The two charges differ in their bonds, so the distortion and any relaxation energy include that rebonding, which may have a barrier.", "from the edges of Si, eV": {"over_valence": 0.73, "under_conduction": 0.39}, "from the edges of amorphous Al₂O₃, eV": {"over_valence": 2.94, "under_conduction": 2.5}}}, {"charges": "0/−1", "eV": {"HISS": 0.77, "TASK": 0.26, "r²SCAN": 0.29}, "against Si": {"in the gap": ["HSE06", "HISS", "TASK", "r²SCAN"]}, "in_HSE06": {"both_charges_can_be_the_lowest": false, "mass_weighted_distortion_angstrom_root_u": 12.0, "note": "The two charges differ in their bonds, so the distortion and any relaxation energy include that rebonding, which may have a barrier.", "from the edges of Si, eV": {"under_conduction": 0.7}, "from the edges of amorphous Al₂O₃, eV": {"over_valence": 2.63, "under_conduction": 2.81}, "at the fixed atoms of charge 0": {"vertical_level_eV": 1.38, "relaxation_energy_eV": 0.95}, "eV in a cell of twice the area": 0.5}}], "U = E(q+1) + E(q−1) − 2E(q), in eV, by q": {"0": {"HSE06": -0.62, "HISS": -0.39, "TASK": -0.2}}, "charge_states": [{"charge": "+1", "formation_energy_eV": {"HSE06": -0.28, "HISS": -0.49}, "in_HSE06": {"net_spin_moment_mu_B": 0, "atoms": [{"atom": "H256", "bonds_angstrom": {"O245": 0.959}, "iao_charge": 0.41}, {"atom": "O107", "bonds_angstrom": {"Si102": 1.641, "Si101": 1.642}, "bond_angles_degrees": [156.4], "iao_charge": -0.9, "iao_charge_in_the_clean_stack": -0.85}, {"atom": "Al202", "bonds_angstrom": {"O245": 1.801, "O183": 1.809, "O196": 1.818, "O234": 1.844, "O113": 2.042}, "iao_charge": 1.33, "iao_charge_in_the_clean_stack": 1.32}, {"atom": "O112", "bonds_angstrom": {"Si101": 1.639, "Al137": 1.826}, "bond_angles_degrees": [132.2], "iao_charge": -0.88, "iao_charge_in_the_clean_stack": -0.85}, {"atom": "Al199", "bonds_angstrom": {"O235": 1.798, "O166": 1.81, "O230": 1.83, "O183": 1.941, "O234": 1.989}, "iao_charge": 1.31, "iao_charge_in_the_clean_stack": 1.37}, {"atom": "Al132", "bonds_angstrom": {"O236": 1.82, "O178": 1.839, "O201": 1.891, "O164": 1.903, "O198": 1.946}, "iao_charge": 1.31, "iao_charge_in_the_clean_stack": 1.29}, {"atom": "O186", "bonds_angstrom": {"Al212": 1.775, "Al168": 1.904, "Al174": 1.947}, "bond_angles_degrees": [89.6, 104.7, 165.2], "iao_charge": -0.9, "iao_charge_in_the_clean_stack": -0.9}, {"atom": "Al137", "bonds_angstrom": {"O111": 1.72, "O235": 1.785, "O112": 1.826, "O225": 2.016, "O216": 2.072}, "iao_charge": 1.32, "iao_charge_in_the_clean_stack": 1.36}], "new_bonds_angstrom": {"O105–Al197": 1.96, "O112–Al137": 1.83, "O113–Al202": 2.04, "Al137–O216": 2.07, "Al157–O234": 2.05, "Al158–O239": 1.77, "Al161–O233": 1.83, "O166–Al174": 2.01, "Al168–O186": 1.9, "O177–Al220": 2.24, "O183–Al199": 1.94, "O196–Al202": 1.82, "Al199–O234": 1.99, "O213–Al249": 1.8, "O245–H256": 0.96}, "broken_bonds_angstrom": {"O107–Al202": 2.83, "O112–Al199": 2.4, "O112–Al202": 3.44, "Al132–O186": 2.49, "Al137–O248": 2.79, "O156–Al158": 3.37, "Al161–O196": 2.7, "Al168–O196": 3.12, "Al175–O251": 2.64, "Al197–O239": 2.78, "O213–Al214": 3.2, "O234–Al249": 3.82, "O245–Al249": 3.21}, "largest_move_of_a_host_atom_angstrom": {"within 5 Å": 1.44, "beyond": 1.23}, "included_correction_for_periodic_images_eV": 0.08, "near_atoms_angstrom": {"H108": [1.1, 0.97, 0.39], "H256": [-1.01, 0.69, 1.22], "Si97": [1.29, 1.34, -1.04], "O115": [-1.45, -1.48, 0.76], "O245": [-1.1, 1.44, 1.81], "Al249": [-0.69, -1.7, 2.33], "Si104": [-2.15, -2.13, -0.56], "Si91": [2.19, -0.53, -2.11], "Si94": [-0.63, 2.36, -1.9], "O139": [0.51, -0.6, 3.01], "O216": [3.08, 0.17, 1.74], "O205": [1.4, 2.77, 2.1], "Al214": [2.27, -0.9, 2.9], "Si96": [-0.55, -3.27, -1.94], "Si95": [-3.34, -0.57, -1.91], "Al127": [2.92, 1.91, 1.72], "O107": [-3.33, 2.06, -0.28], "Si102": [-2.38, 3.38, -0.48], "Al202": [-2.55, 2.3, 2.44], "O113": [-2.39, 3.84, 1.12], "Si101": [-4.55, 1.02, -0.61], "O111": [4.44, -1.69, 0.23], "O164": [0.71, 1.59, 4.44], "O234": [-3.33, 0.89, 3.34], "O196": [-1.37, 3.23, 3.46], "O225": [-4.4, -1.94, 2.06], "Al137": [4.92, -0.77, 1.6], "O112": [-5.17, 0.71, 0.88], "O230": [4.04, 2.3, 2.97], "O183": [-4.12, 3.13, 2.78], "O235": [5.3, -0.2, 3.25], "Al199": [-5.19, 1.55, 3.13], "Al132": [1.23, 2.45, 6.05], "Al174": [3.84, 2.88, 4.65], "O186": [2.42, 4.2, 4.74], "O201": [0.71, 0.76, 6.71], "O178": [2.97, 1.91, 5.84], "O236": [0.04, 3.79, 5.73], "Al168": [0.75, 5.11, 4.75], "O166": [-5.26, 1.98, 4.88], "Al212": [3.19, -5.25, 5.46], "O198": [1.88, 2.91, 7.83]}}, "higher_forms_without_the_electronic_search": {"HSE06": [{"eV_higher": 0.09, "net_spin_moment_mu_B": 0, "new_bonds_angstrom": {"O105–Al197": 2.01, "Al157–O234": 2.06, "Al158–O239": 1.76, "O166–Al174": 2.18, "Al168–O186": 1.96, "Al199–O234": 2.0, "O213–Al249": 1.8, "O245–H256": 0.96}, "broken_bonds_angstrom": {"Al132–O186": 2.51, "O156–Al158": 3.13, "Al168–O196": 2.73, "Al197–O239": 2.42, "O213–Al214": 2.97, "O234–Al249": 3.64, "O245–Al249": 3.23}}], "r²SCAN": [{"eV_higher": 0.06, "net_spin_moment_mu_B": 0, "new_bonds_angstrom": {"O105–Al197": 2.0, "Al157–O234": 2.07, "Al158–O239": 1.77, "O166–Al174": 2.23, "Al168–O186": 1.96, "Al199–O234": 2.01, "O213–Al249": 1.81, "O245–H256": 0.97}, "broken_bonds_angstrom": {"Al132–O186": 2.54, "O156–Al158": 3.11, "Al168–O196": 2.72, "Al197–O239": 2.42, "O213–Al214": 2.97, "O234–Al249": 3.62, "O245–Al249": 3.21}}, {"eV_higher": 0.12, "net_spin_moment_mu_B": 0, "new_bonds_angstrom": {"O105–Al197": 1.94, "O112–Al137": 1.91, "Al137–O216": 2.12, "Al157–O234": 1.97, "Al158–O239": 1.78, "Al161–O233": 1.86, "O166–Al174": 1.97, "Al168–O186": 1.9, "O173–Al202": 2.01, "O177–Al220": 2.13, "O183–Al199": 2.1, "O196–Al202": 1.82, "Al199–O234": 1.96, "O213–Al249": 1.8, "O245–H256": 0.96}, "broken_bonds_angstrom": {"O107–Al202": 3.52, "O112–Al202": 3.68, "Al132–O186": 2.36, "Al137–O248": 2.55, "O156–Al158": 3.38, "Al161–O196": 2.52, "Al168–O196": 2.96, "Al197–O239": 2.81, "O213–Al214": 3.15, "O234–Al249": 3.83, "O245–Al249": 3.3}}, {"eV_higher": 0.32, "net_spin_moment_mu_B": 0, "new_bonds_angstrom": {"Si94–H256": 1.63, "Si102–H256": 1.66}, "broken_bonds_angstrom": {"Si94–Si102": 3.14}}, {"eV_higher": 0.4, "net_spin_moment_mu_B": 0, "new_bonds_angstrom": {"Si97–H256": 1.47, "Si98–H108": 1.65}, "broken_bonds_angstrom": {"Si97–Si98": 3.16}}, {"eV_higher": 0.47, "net_spin_moment_mu_B": 0, "new_bonds_angstrom": {"Si97–H256": 1.47}, "broken_bonds_angstrom": {"Si97–Si98": 3.92}}, {"eV_higher": 0.95, "net_spin_moment_mu_B": 0, "new_bonds_angstrom": {"Si94–H256": 1.62, "Si97–H256": 1.61}}]}}, {"charge": "0", "formation_energy_eV": {"HSE06": 0.76, "HISS": 0.66, "r²SCAN": 0.57}, "in_HSE06": {"net_spin_moment_mu_B": 1, "atoms": [{"atom": "H256", "bonds_angstrom": {"Si97": 1.468}, "iao_charge": -0.06}, {"atom": "Si98", "bonds_angstrom": {"O109": 1.658, "Si90": 2.308, "Si89": 2.336}, "bond_angles_degrees": [109.8, 114.4, 115.7], "iao_charge": 0.52, "iao_charge_in_the_clean_stack": 0.55}, {"atom": "Si97", "bonds_angstrom": {"H256": 1.468, "H108": 1.478, "Si91": 2.307, "Si94": 2.32}, "bond_angles_degrees": [100.5, 105.0, 110.1, 110.7, 111.3, 118.5], "iao_charge": 0.3, "iao_charge_in_the_clean_stack": 0.07}], "new_bonds_angstrom": {"Si97–H256": 1.47}, "broken_bonds_angstrom": {"Si97–Si98": 4.21}, "largest_move_of_a_host_atom_angstrom": {"within 5 Å": 1.01, "beyond": 1.11}, "hirshfeld_spins": {"Si98": 0.52}, "hyperfine_couplings_MHz": [{"atom": "Si98", "isotope": "Si-29", "isotropic": -388.6, "principal_values": [-513.8, -327.7, -324.3]}, {"atom": "Si82", "isotope": "Si-29", "isotropic": -48.1, "principal_values": [-58.4, -43.6, -42.2]}, {"atom": "Si81", "isotope": "Si-29", "isotropic": -38.9, "principal_values": [-48.8, -34.7, -33.4]}, {"atom": "Si89", "isotope": "Si-29", "isotropic": -29.3, "principal_values": [-38.3, -26.0, -23.5]}], "included_correction_for_periodic_images_eV": 0.0, "near_atoms_angstrom": {"H256": [0.0, 0.0, 0.0], "Si97": [0.81, 0.84, -0.89], "O115": [-1.62, -1.37, 0.91], "H108": [1.68, 1.74, -0.1], "O216": [2.24, -0.01, 1.7], "O245": [-1.29, 1.41, 2.07], "Al249": [-1.45, -0.45, 2.42], "Si104": [-2.11, -1.98, -0.49], "Si94": [-0.54, 2.4, -1.95], "Si91": [2.25, -2.16], "O139": [0.08, -0.45, 3.28], "Al127": [2.43, 1.69, 1.66], "Al214": [1.66, -1.27, 2.8], "Si96": [-0.47, -3.12, -1.84], "O205": [1.16, 2.87, 2.09], "Si95": [-3.29, -0.39, -1.81], "O107": [-3.08, 2.19, -0.02], "O109": [2.99, 3.27, 0.62], "Si98": [3.74, 3.87, -0.73], "Si90": [4.97, 2.34, -1.95], "Si89": [2.34, 5.07, -2.16]}}, "change of HSE06's formation energy in a cell of twice the area, eV": -0.03, "higher_forms_without_the_electronic_search": {"r²SCAN": [{"eV_higher": 0.37, "net_spin_moment_mu_B": 1, "new_bonds_angstrom": {"Si97–H256": 1.48, "Si98–H108": 1.49}, "broken_bonds_angstrom": {"Si97–Si98": 3.48, "Si97–H108": 2.25}}, {"eV_higher": 0.58, "net_spin_moment_mu_B": 1, "new_bonds_angstrom": {"Si97–H256": 1.48, "Si98–H108": 1.51}, "broken_bonds_angstrom": {"Si97–Si98": 3.58, "Si97–H108": 2.22}}, {"eV_higher": 1.1, "net_spin_moment_mu_B": 1, "new_bonds_angstrom": {"Si94–H256": 1.58}}]}}, {"charge": "−1", "formation_energy_eV": {"HSE06": 1.19, "HISS": 1.43, "r²SCAN": 0.86}, "in_HSE06": {"net_spin_moment_mu_B": 0, "atoms": [{"atom": "H256", "bonds_angstrom": {"Si102": 1.49}}, {"atom": "Si102", "bonds_angstrom": {"H256": 1.49, "O113": 1.667, "Si93": 2.34, "Si94": 2.394}, "bond_angles_degrees": [99.9, 100.0, 103.2, 103.5, 120.1, 125.3], "iao_charge": 0.72, "iao_charge_in_the_clean_stack": 1.06}, {"atom": "O107", "bonds_angstrom": {"Si101": 1.628, "Al202": 1.729}, "bond_angles_degrees": [122.0], "iao_charge": -0.93, "iao_charge_in_the_clean_stack": -0.85}, {"atom": "O112", "bonds_angstrom": {"Si101": 1.624, "Al199": 1.771}, "bond_angles_degrees": [164.9], "iao_charge": -0.89, "iao_charge_in_the_clean_stack": -0.85}, {"atom": "Al202", "bonds_angstrom": {"O107": 1.729, "O183": 1.737, "O245": 1.757, "O113": 1.83}, "bond_angles_degrees": [90.5, 92.9, 103.7, 111.2, 117.4, 128.8], "iao_charge": 1.34, "iao_charge_in_the_clean_stack": 1.32}, {"atom": "O234", "bonds_angstrom": {"Al175": 1.824, "Al249": 1.863, "Al157": 2.088}, "bond_angles_degrees": [91.9, 105.7, 120.3], "iao_charge": -0.89, "iao_charge_in_the_clean_stack": -0.9}], "new_bonds_angstrom": {"Si102–H256": 1.49, "O113–Al202": 1.83, "Al157–O234": 2.09}, "broken_bonds_angstrom": {"Si102–O107": 2.7, "O112–Al202": 2.89, "Al202–O234": 2.83}, "largest_move_of_a_host_atom_angstrom": {"within 5 Å": 0.84}, "included_correction_for_periodic_images_eV": 0.01, "near_atoms_angstrom": {"H108": [0.94, 1.12, 0.3], "Si97": [1.24, 1.44, -1.12], "O115": [-1.74, -1.25, 0.93], "O245": [-1.28, 1.46, 2.1], "O216": [2.29, -0.03, 1.78], "Al249": [-1.56, -0.35, 2.48], "Si104": [-2.19, -1.95, -0.45], "Si91": [2.23, -0.38, -2.17], "Si94": [-0.62, 2.47, -2.04], "O139": [0.03, -0.47, 3.28], "Al214": [1.63, -1.29, 2.83], "Al127": [2.52, 1.67, 1.79], "Si96": [-0.51, -3.1, -1.8], "O107": [-3.2, 1.98, -0.12], "O205": [1.22, 2.87, 2.16], "Al202": [-2.67, 2.34, 1.48], "Si95": [-3.39, -0.44, -1.84], "Si102": [-1.65, 4.12, -0.65], "O234": [-3.22, 3.18], "O113": [-1.97, 3.96, 0.98], "Si101": [-4.56, 1.12, -0.4], "H256": [-0.6, 5.18, -0.69], "O112": [-5.18, 0.97, 1.09], "O183": [-3.55, 3.11, 2.77], "Al175": [-4.09, -1.4, 3.55], "Al199": [5.43, 1.01, 2.84], "Al157": [-3.37, 0.79, 5.17], "Si93": [-3.25, 5.08, -2.06]}}, "change of HSE06's formation energy in a cell of twice the area, eV": 0.05, "higher_forms_without_the_electronic_search": {"r²SCAN": [{"eV_higher": 0.3, "net_spin_moment_mu_B": 0, "new_bonds_angstrom": {"Si101–H256": 1.5}}, {"eV_higher": 0.41, "net_spin_moment_mu_B": 0, "new_bonds_angstrom": {"Si97–Al127": 2.56, "Si97–H256": 1.5, "Si98–H108": 1.49}, "broken_bonds_angstrom": {"Si97–Si98": 3.37, "Si97–H108": 2.26}}, {"eV_higher": 0.47, "net_spin_moment_mu_B": 0, "new_bonds_angstrom": {"Si97–H256": 1.47}, "broken_bonds_angstrom": {"Si97–Si98": 4.47}}, {"eV_higher": 0.65, "net_spin_moment_mu_B": 0, "new_bonds_angstrom": {"Si97–Al127": 2.61, "H108–H256": 0.75}, "broken_bonds_angstrom": {"Si97–H108": 2.7}}, {"eV_higher": 0.79, "net_spin_moment_mu_B": 0, "new_bonds_angstrom": {"Si101–H256": 1.61, "Al202–H256": 1.83}}, {"eV_higher": 1.02, "net_spin_moment_mu_B": 0, "new_bonds_angstrom": {"Si94–H256": 1.67}}, {"eV_higher": 1.18, "net_spin_moment_mu_B": 0, "new_bonds_angstrom": {"Si95–H256": 1.57, "O106–Al170": 1.91}, "broken_bonds_angstrom": {"Al170–O251": 2.54}}, {"eV_higher": 1.25, "net_spin_moment_mu_B": 0, "new_bonds_angstrom": {"Si94–H256": 1.56}, "broken_bonds_angstrom": {"Si81–Si94": 2.74}}]}}], "agreement_of_the_functionals": {"formation_energies_of_one_sign": "2 of 3"}, "run_times": ["r²SCAN relaxation in our DFT code, 33 runs (255 to 256 atoms): 63 to 259 s each on 16 vCPUs (AMD EPYC, Intel Xeon).", "search of the defect's forms with the learned potential PET-MAD, 2 runs (256 atoms): 547 to 550 s each on 16 vCPUs (AMD EPYC).", "r²SCAN single point with a search for lower states in our DFT code, 6 runs (255 to 256 atoms): 123 to 267 s each on 16 vCPUs (AMD EPYC, Intel Xeon).", "r²SCAN rough single points on the proposed forms in our DFT code, 6 runs (256 atoms): 73 to 302 s each on 16 vCPUs (AMD EPYC, Intel Xeon).", "relaxations with a learned potential, and not DFT, 6 runs (256 atoms): 8 to 19 s each on one shared H100.", "HSE06 relaxation in our DFT code, 5 runs (255 to 256 atoms): 289 to 796 s each on 16 vCPUs (AMD EPYC, Intel Xeon).", "HSE06 single point with a search for lower states in our DFT code (255 atoms): 433 s on 32 vCPUs (AMD EPYC).", "HSE06 single point with a search for lower states in our DFT code, 4 runs (256 atoms): 32 to 51 s each on one H100.", "HISS single point with a search for lower states in our DFT code, 3 runs (256 atoms): 48 s each on one H100.", "HISS single point with a search for lower states in our DFT code (255 atoms): 512 s on 32 vCPUs (AMD EPYC).", "TASK single point with a search for lower states in our DFT code, 3 runs (256 atoms): 11 to 13 s each on one H100.", "TASK single point with a search for lower states in our DFT code (255 atoms): 87 s on 16 vCPUs (AMD EPYC).", "r²SCAN relaxation in our DFT code (255 atoms): 12 s on one H100.", "HSE06 relaxation in our DFT code (510 atoms): 31 s on one H200.", "HSE06 relaxation in our DFT code, 3 runs (511 atoms): 34 to 71 s each on one H100."]}